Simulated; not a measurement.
{"formula": "MgZrPt4Zn2", "space_group": "P4/mmm", "property": "relaxed structure and formation energy", "method": {"name": "r²SCAN", "program": "our DFT code", "known_error": "On alloys and other crystals with few anions or none in our tests, it missed measured formation enthalpies by 0.05 eV per atom and volumes by 1.5% on average. Its competing phases and elements may have used any of our builds. Put on one zero, their energies agreed within 0.13 meV per atom in nine of ten, but about one magnetic run in fifty ended in another state."}, "notes": ["A learned potential took the relaxation's first steps, and DFT finished it. No distortion of lower symmetry was looked for, except any that an order of spins or orbitals brings, so the crystal may be unstable against one.", "The values with spin–orbit coupling rest on a further run, with no atom moved. All the others leave it out. In our tests on six compounds, our DFT code and VASP differed by 0.01 eV per atom on average in the coupling's effect on the formation energy.", "The hull is built from a list of measured and predicted phases of these elements, in the same method. Most of those were relaxed by a learned potential and then loosely by DFT, which in a few left the potential's cell as it was.", "In our tests the cohesive energies of 22 transition metals missed by 0.4 eV per atom on average, and a compound carries its elements' errors in proportion.", "The states at the Fermi level are averaged over about 0.1 eV.", "A label such as Zn1 counts that element's sites, in the structure's order.", "The formation energy is relative to hcp Mg, ω-Zr (lower in r²SCAN than its usual form), fcc Pt and hcp Zn.", "Our list of phases has no other structure of this formula, so none was compared."], "caution": "Some of these results are doubtful; see the notes after them.", "structure": {"cell": {"a": 4.651, "c": 5.804}, "sites": [["Mg", "1a", 0, 0, 0], ["Zr", "1d", 0.5, 0.5, 0.5], ["Pt", "4i", 0, 0.5, 0.2428], ["Zn", "1b", 0, 0, 0.5], ["Zn", "1c", 0.5, 0.5, 0]], "relaxed_in": "r²SCAN", "before_relaxation": {"source": "a calculated one from the Open Quantum Materials Database", "space_group": "P4/mmm", "cell": {"a": 4.689, "c": 5.862}, "sites": [["Mg", "1a", 0, 0, 0], ["Zr", "1d", 0.5, 0.5, 0.5], ["Pt", "4i", 0, 0.5, 0.2424], ["Zn", "1b", 0, 0, 0.5], ["Zn", "1c", 0.5, 0.5, 0]]}}, "values": {"formation_energy_eV_per_atom": -0.841, "energy_above_hull_meV_per_atom": 38, "cohesive_energy_eV_per_atom": 4.97, "band_gap_eV": 0.0, "states_at_fermi_level_per_eV_per_atom": 0.29, "unenhanced_sommerfeld_coefficient_mJ_per_K2_per_mol_of_atoms": 0.68, "density_g_per_cm3": 13.58, "volume_Å3_per_atom": 15.69, "magnetic_order": "none", "formation_energy_with_spin_orbit_eV_per_atom": -0.808, "band_gap_with_spin_orbit_eV": 0.0, "states_at_fermi_level_with_spin_orbit_per_eV_per_atom": 0.28, "dimensions_of_bonding": 3, "is_polar": false, "nearest_neighbours_Å": {"Mg–Pt": 2.72, "Pt–Zn": 2.72, "Zr–Pt": 2.76}, "neighbours": {"Mg": "8 Pt at 2.72 Å and 2 Zn at 2.90 Å", "Zr": "8 Pt at 2.76 Å and 2 Zn at 2.90 Å", "Pt": "2 Mg at 2.72 Å, 4 Zn (2 at 2.72 and 2 at 2.76 Å), 2 Zr at 2.76 Å and 2 Pt at 2.82 and 2.99 Å", "Zn1": "8 Pt at 2.76 Å and 2 Mg at 2.90 Å", "Zn2": "8 Pt at 2.72 Å and 2 Zr at 2.90 Å"}, "lowest_mixture_of_other_formulas": [{"formula": "MgPt2Zn", "space_group": "I4/mmm", "share_of_atoms": 0.5, "formation_energy_eV_per_atom": -0.78, "structure_is_from": "OQMD"}, {"formula": "ZrPt2Zn", "space_group": "Pmmn", "share_of_atoms": 0.5, "formation_energy_eV_per_atom": -0.978, "structure_is_from": "OQMD"}], "energy_above_that_mixture_meV_per_atom": 38}, "notes_on_the_results": {"notes": ["In a separate calculation of its elastic constants at 0 K, a strain lowered the structure's energy, so it came out mechanically unstable. These values are for it undistorted.", "No lower state came from starting with parallel spins."]}, "run_times": {"relaxation_and_ground_state": ["The learned potential PET-MAD, first guess at the structure, which DFT may not use (8 atoms): 15 s on 4 vCPUs (AMD EPYC).", "Our DFT code, r²SCAN single point, 5 runs (8 atoms): from 7 s (256 k-points, light settings) to 17 s (720 k-points) on 4 vCPUs (AMD EPYC), summing to 54 s.", "Our DFT code, r²SCAN relaxation (8 atoms, 288 k-points, 5 steps): 14 s on 4 vCPUs (AMD EPYC).", "Our DFT code, r²SCAN single point with band energies (8 atoms, 360 k-points, bands at 174 k-points): 19 s on 4 vCPUs (AMD EPYC).", "Our DFT code, r²SCAN single point with density of states (8 atoms, 245 k-points, 1,960-point k-mesh for the density of states): 17 s on 4 vCPUs (AMD EPYC).", "Our DFT code, r²SCAN+SOC single point with density of states (8 atoms, 245 k-points, 1,960-point k-mesh for the density of states): 22 s on 16 vCPUs (AMD EPYC).", "Together these used 14 vCPU-minutes."]}}